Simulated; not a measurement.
{"formula": "CuCl2", "space_group": "C2/m", "property": "relaxed structure and ground state", "method": {"name": "rVV10", "program": "VASP 6.6.1", "in_general": "The crystal is relaxed with density functional theory in VASP, a plane-wave PAW code, using rVV10, a nonlocal van der Waals functional, with spin. DFT starts from a learned potential's guess (PET-MAD or PET-OMat) where that lies near the starting structure, and from the starting structure too where the guess goes far. A few collinear magnetic orders are tried wherever a moment survives, and the relaxation keeps the starting symmetry unless such an order lowers it. All this is at 0 K, for perfectly ordered crystals, without zero-point energy, spin–orbit coupling or a Hubbard U. VASP gives the energies, forces and stresses, and our own optimiser moves the atoms and the cell, with the stress corrected for the finite cutoff."}, "values": {"volume_Å3_per_atom": 21.82, "density_g_per_cm3": 3.41, "formation_energy_eV_per_atom": -0.7, "band_gap_eV": 0.55, "least_direct_gap_eV": 0.58, "magnetic_order": "antiferromagnetic", "net_spin_moment_μB_per_formula_unit": 0.0, "largest_atomic_spin_moment_μB": 0.47}, "structure": {"cell": {"a": 6.987, "b": 3.336, "c": 6.637, "beta": 122.21}, "sites": [["Cu", "2a", 0, 0, 0], ["Cl", "4i", 0.2622, 0, 0.7541]], "relaxed_in": "rVV10", "starting_structure": "a measured one from the Crystallography Open Database", "before_relaxation": {"space_group": "C2/m", "cell": {"a": 6.904, "b": 3.299, "c": 6.635, "beta": 119.5}, "sites": [["Cu", "2a", 0, 0, 0], ["Cl", "4i", 0.2754, 0, 0.7706]]}}, "measured": ["Measured at an unlisted temperature: a = 6.904 Å, b = 3.299 Å, c = 6.635 Å and β = 119.50° (Burns and Hawthorne, American Mineralogist 78, 187, 1993; COD 9001506). The relaxed volume is 0.5% smaller. In the measured cell, the relaxed fractional coordinates put every atom within 0.11 Å of its measured place."], "notes_on_the_results": {"notes": ["Relaxed CuCl₂: space group C2/m, 3 atoms in the primitive cell, 21.82 Å³ per atom, 3.41 g/cm³", "Neighbours: Cu has 6 Cl (4 at 2.31 and 2 at 3.03 Å). Cl has 3 Cu (2 at 2.31 and 1 at 3.03 Å, the nearest two 93° apart). The shortest Cu–Cu distance is 3.34 Å.", "The strongest bonds, judged by their lengths, form chains, and the shortest contact between those is Cu–Cl at 3.03 Å.", "Formation energy: −0.700 eV per atom, from fcc Cu (space group Fm-3m) and Cl₂ molecules.", "Magnetism: antiferromagnetic, with no net moment. Spins are opposed in half of the Cu–Cu pairs at 3.34 Å and in 3/4 at 3.87 Å. The moments within atomic spheres, whose radii are about 0.4 of each atom's shortest bond and so grow with it, are Cu ±0.47; Cl ±0.16 and 0.00 μB.", "This is the lowest state found from ten collinear starts. On the structure relaxed from parallel spins, rougher runs with fewer k-points give the states these energies in meV per Cu, by the share of Cu–Cu pairs that are opposed: this order (half at 3.36 Å, 3/4 at 3.85 Å and 1/4 at 5.90 Å), −27; half at 3.36 Å, 1/4 at 3.85 Å and 1/4 at 5.90 Å, −23; none at 3.36 Å, none at 3.85 Å and all at 5.90 Å, −11.3; none at 3.36 Å, all at 3.85 Å and none at 5.90 Å, −10.7; parallel, 0; all at 3.36 Å, half at 3.85 Å and half at 5.90 Å, +0.8. With each relaxed and with the full k-points, this state lies 32 meV per Cu below parallel spins. The list leaves out further states, from +0.3 up. In the list, the state at 0 is a metal.", "Band gap (rVV10): 0.55 eV, indirect. The least direct gap is 0.58 eV. That is in the zone of the magnetic cell, which is 4 times as large as the crystal's primitive cell and folds its bands."]}, "run_times": {"this_calculation": ["VASP, rVV10 single point, 18 runs: from 12 s (3 atoms, 81 k-points, spin-polarised, light settings) to 2.6 min (12 atoms, 64 k-points, spin-polarised, light settings) on 16 vCPUs (AMD EPYC), summing to 17 min.", "The learned potential PET-OMat, finite-difference Hessian to precondition DFT's relaxation, 6 runs: from 6 s (3 atoms) to 8 s (6 atoms) on 4 vCPUs, summing to 41 s.", "VASP, rVV10 relaxation, 6 runs (spin-polarised): from 1.8 min (3 atoms, 144 k-points, 5 steps) to 18 min (12 atoms, 48 k-points, 5 steps) on 16 vCPUs, summing to 49 min.", "VASP, rVV10 single point with band energies (12 atoms, 120 k-points, bands at 429 k-points, spin-polarised): 13 min on 16 vCPUs (AMD EPYC).", "Together these used 21 vCPU-hours."]}}